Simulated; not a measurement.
{"subject": "a clean grain boundary", "material": "W (bcc)", "boundary": "Σ99 (7 7 10)[1-10] symmetric tilt boundary", "method": "Plane-wave PAW DFT in our DFT code, at 0 K, without vibrations or spin–orbit coupling. The cell is a periodic bicrystal of 112 atoms, with two equivalent boundaries about 13 Å apart. r²SCAN relaxed its atoms (to 0.01 eV/Å, from a shaken start in place of the program's test for saddles) and its third vector, with the other two held at r²SCAN's bulk lattice. The boundary's energy is the bicrystal's excess over the perfect crystal, on the same k-points in the plane. The work of separation is the energy to part one boundary into two faces in the same repeat, so it has no plastic work and no larger reconstruction. The faces are as the cut leaves them, and may keep part of the boundary. r²SCAN relaxed the faces on a coarser mesh, and their energy is on the bicrystal's. The values in PBEsol and RPBE are single points on r²SCAN's structures, scaled evenly to each method's own bulk volume. The bicrystal's mesh has 56 k-points, a Gaussian smearing of 0.15 eV is extrapolated to none, and the smooth cutoff's middle is 450 eV in r²SCAN, 450 eV in PBEsol and 450 eV in RPBE. The search for lower electronic states was on for these energies.", "search": "Potentials only proposed the structures. 760 trials, many with annealing, varied the grains' slide and the boundary's number of atoms, in repeats of up to 2 coincidence cells. Most ran on the learned potential NEP89, and the learned potential PET-MAD ranked the best. The first two searches, which were independent, ended on the same energy. r²SCAN relaxed 4 candidates, and this is the lowest that ended soundly, or the simplest within 0.003 J/m² plus 0.7% of it. The cut is the weakest that the potential found among 101 flat and wavy ones, with the two weakest compared in r²SCAN.", "lab_check": "This sort missed its lab check, of clean boundaries in metals. The median of three of our higher-energy boundaries stood for a polycrystal. The energies were measured hot, and ours are at 0 K. Works of separation are unchecked.", "our_tests": "These are of samples from all our crystals. Of 62 boundaries searched again, about three times as long and from other seeds, 4 fell by 3 to 5% in energy and no other by over 1%. In 30, grains 1.7 times as thick changed the energy by 1.3% on average (at most 6.5%), and the excess volume by 0.03 Å (10% of its mean). Relaxing 13 again, with no symmetry and the program's own tolerances and test for saddles, left 12 within 0.5%, while one grain of the other transformed. On six, VASP's r²SCAN was within 3% of our DFT code's in the work of separation, and in the energy within 4%, or 0.003 J/m² for a twin of 0.02.", "geometry": {"relation": "The upper grain is the lower one turned by 180° about the boundary's normal.", "disorientation_deg": 62.6, "lower_grain's_directions": {"x": "[1-10]", "y": "[55-7]"}, "r²SCAN_lattice_constants_A": [3.169, 3.169, 3.169], "in_series": ["symmetric tilt about [1-10], at 89.4° (the tilt angle, which is 0° on (001))"]}, "boundary_energy_J_m2": {"r²SCAN": 2.557, "PBEsol": 2.434, "RPBE": 2.269}, "work_of_separation_J_m2": {"r²SCAN": 5.21, "PBEsol": 5.43, "RPBE": 4.53}, "agreement": "The methods agree on the sign of the boundary's energy, and span 11% of r²SCAN's value. The methods agree on the sign of the work of separation, and span 17% of r²SCAN's value.", "r²SCAN_plain_faces": {"about": "r²SCAN relaxed the perfect crystal's slab, 14 Å thick or more and in its smallest repeat, at the flat cut on this plane that the potential found weakest. Where the grains' planes differ, it's the mean of their two slabs. The work to those faces is the work of that cleaving less the boundary's energy.", "work_of_cleaving_the_perfect_crystal_J_m2": 7.8, "work_of_separation_to_those_faces_J_m2": 5.24}, "r²SCAN_form": {"about": "A bond joins atoms within 3.83 Å. An atom is disturbed if its nearest shells, of twelve or more atoms, lie, as a root mean square, over a tenth of the shortest bond from their places in either grain. A hole's radius is the distance from its middle to the nearest nucleus. Counts are for one boundary.", "excess_volume_A3_per_A2": 0.24, "repeat_in_coincidence_cells": 1, "repeat's_area_A2": 70.7, "the_boundary's_plane_is": "a glide plane", "disturbed_atoms_per_nm2": 34.0, "net_bonds_missing_per_nm2": 14.2, "bonds_cut_in_separation_per_nm2": 60.9, "shortest_distances_A": {"bicrystal": {"W–W": 2.46}, "bulk": {"W–W": 2.74}}, "roomiest_hole's_radius_A": {"bicrystal": 2.14, "bulk": 1.77}}, "r²SCAN_sites": {"about": "The 12 most disturbed of the boundary's unlike sites, and then the bulk's.", "columns": ["element", "height_over_the_boundary_A", "in_each_repeat", "bonds", "shortest_bond_A", "mean_bond_A", "voronoi_volume_A3", "bader_charge_e"], "rows": [["W", 0.77, 2, 11, 2.46, 2.8, 15.7, -0.22], ["W", 0.63, 2, 14, 2.64, 3.0, 17.3, 0.02], ["W", 3.15, 2, 12, 2.46, 2.83, 15.4, -0.17], ["W", 0.05, 2, 13, 2.68, 2.99, 17.7, -0.01], ["W", 2.23, 2, 14, 2.65, 3.06, 18.7, 0.11], ["W", 1.93, 2, 14, 2.6, 2.96, 16.4, 0.05], ["W", 0.65, 2, 13, 2.6, 2.86, 15.4, -0.02], ["W", 0.74, 2, 14, 2.69, 2.94, 16.3, 0.04], ["W", 4.0, 2, 13, 2.69, 2.96, 17.5, 0.05], ["W", 3.47, 2, 13, 2.7, 2.94, 16.8, -0.06], ["W", 1.0, 2, 14, 2.69, 2.98, 17.0, 0.13], ["W", 2.02, 2, 13, 2.65, 2.9, 16.1, -0.05], ["W", "bulk", null, 14, 2.74, 2.93, 15.9, 0.0]]}, "r²SCAN_other_forms": [{"repeat_in_coincidence_cells": 2, "boundary_energy_J_m2": 2.605, "excess_volume_A3_per_A2": 0.26}, {"repeat_in_coincidence_cells": 1, "boundary_energy_J_m2": 2.608, "excess_volume_A3_per_A2": 0.26}], "r²SCAN_structure": {"about": "The relaxed bicrystal, in Cartesian Å. One boundary lies at z = 12.86, and the other at about 0.", "cell": [[4.482, 0.0, 0.0], [0.0, 15.766, 0.0], [0.0, 0.0, 25.711]], "atoms": ["W 3.36 0.80 0.05", "W 3.36 13.94 0.63", "W 3.36 11.30 0.65", "W 1.12 4.82 0.74", "W 1.12 2.07 0.77", "W 1.12 7.50 1.00", "W 1.12 10.26 1.73", "W 3.36 3.78 1.93", "W 1.12 12.97 2.02", "W 3.36 6.47 2.22", "W 1.12 15.61 2.23", "W 3.36 9.11 2.73", "W 1.12 2.73 3.15", "W 3.36 11.88 3.20", "W 1.12 5.42 3.41", "W 3.36 14.62 3.47", "W 1.12 8.05 3.85", "W 3.36 1.50 4.00", "W 1.12 10.75 4.34", "W 3.36 4.28 4.55", "W 1.12 13.49 4.70", "W 3.36 6.98 5.00", "W 1.12 0.41 5.11", "W 3.36 9.66 5.46", "W 1.12 3.15 5.68", "W 3.36 12.39 5.85", "W 1.12 5.88 6.13", "W 3.36 15.09 6.25", "W 1.12 8.56 6.61", "W 3.36 2.00 6.73", "W 1.12 11.26 7.01", "W 3.36 4.74 7.18", "W 1.12 13.99 7.40", "W 3.36 7.47 7.74", "W 1.12 0.91 7.85", "W 3.36 10.16 8.16", "W 1.12 3.60 8.31", "W 3.36 12.89 8.52", "W 1.12 6.38 8.85", "W 3.36 15.60 9.01", "W 1.12 9.03 9.38", "W 3.36 2.46 9.44", "W 1.12 11.77 9.65", "W 3.36 5.15 9.71", "W 1.12 14.54 10.12", "W 3.36 8.04 10.62", "W 1.12 1.41 10.63", "W 3.36 10.68 10.83", "W 1.12 4.10 10.93", "W 3.36 13.39 11.13", "W 3.36 0.38 11.85", "W 3.36 5.81 12.08", "W 3.36 3.06 12.12", "W 1.12 12.35 12.20", "W 1.12 9.71 12.22", "W 1.12 7.09 12.80", "W 1.12 14.97 12.91", "W 1.12 1.83 13.49", "W 1.12 4.46 13.51", "W 3.36 10.94 13.59", "W 3.36 13.69 13.63", "W 3.36 8.26 13.86", "W 3.36 5.51 14.58", "W 1.12 11.99 14.78", "W 3.36 2.80 14.88", "W 1.12 9.29 15.08", "W 3.36 0.16 15.09", "W 1.12 6.65 15.59", "W 3.36 13.04 16.00", "W 1.12 3.88 16.06", "W 3.36 10.35 16.27", "W 1.12 1.15 16.33", "W 3.36 7.71 16.70", "W 1.12 14.26 16.86", "W 3.36 5.01 17.19", "W 1.12 11.49 17.40", "W 3.36 2.27 17.55", "W 1.12 8.79 17.86", "W 3.36 15.35 17.97", "W 1.12 6.11 18.31", "W 3.36 12.62 18.53", "W 1.12 3.37 18.70", "W 3.36 9.88 18.98", "W 1.12 0.68 19.10", "W 3.36 7.20 19.46", "W 1.12 13.77 19.58", "W 3.36 4.51 19.86", "W 1.12 11.03 20.03", "W 3.36 1.77 20.25", "W 1.12 8.30 20.60", "W 3.36 14.86 20.71", "W 1.12 5.61 21.01", "W 3.36 12.16 21.16", "W 1.12 2.87 21.37", "W 3.36 9.39 21.71", "W 1.12 0.17 21.86", "W 3.36 6.73 22.24", "W 1.12 13.30 22.30", "W 3.36 4.00 22.51", "W 1.12 10.61 22.56", "W 3.36 1.23 22.98", "W 1.12 7.73 23.48", "W 3.36 14.36 23.49", "W 1.12 5.09 23.69", "W 3.36 11.66 23.79", "W 1.12 2.38 23.98", "W 1.12 15.38 24.71", "W 1.12 9.95 24.94", "W 1.12 12.71 24.97", "W 3.36 3.42 25.06", "W 3.36 6.06 25.08", "W 3.36 8.68 25.66"]}, "notes_on_the_results": {"doubts": ["In r²SCAN the cleaved cell is spin-polarised."]}, "run_times": ["search for the boundary's low forms, on the learned potential NEP89 (in LAMMPS) and the learned potential PET-MAD, 2 runs: 427 to 531 s each on 16 vCPUs (AMD EPYC).", "r²SCAN relaxation of the bulk, in our DFT code (1 atoms): 18 s on 16 vCPUs (AMD EPYC).", "r²SCAN relaxation of one form of the boundary, with single points of it and of the perfect crystal, in our DFT code, 3 runs (112 to 116 atoms): 759 to 2,243 s each on 16 vCPUs (AMD EPYC 9755, Intel Xeon).", "r²SCAN relaxation of one form of the boundary, with single points of it and of the perfect crystal, in our DFT code (226 atoms): 1,124 s on 32 vCPUs (Intel Xeon).", "r²SCAN single points of the bicrystal and the perfect crystal, in our DFT code, 2 runs (112 atoms): 1,322 to 2,519 s each on 32 vCPUs (AMD EPYC 9755, Intel Xeon).", "search for the weakest cut, on the learned potential PET-MAD (112 atoms): 123 s on 16 vCPUs (AMD EPYC).", "r²SCAN relaxation and single point of the cleaved cell, in our DFT code, 2 runs (112 atoms): 2,413 to 4,204 s each on 32 vCPUs (AMD EPYC 9755, Intel Xeon).", "PBEsol relaxation of the bulk, in our DFT code (1 atoms): 13 s on 16 vCPUs (AMD EPYC).", "PBEsol single points of the bicrystal and the perfect crystal, in our DFT code (112 atoms): 784 s on 16 vCPUs (Intel Xeon).", "PBEsol single point of the cleaved cell, in our DFT code (112 atoms): 603 s on 32 vCPUs (AMD EPYC 9755).", "RPBE relaxation of the bulk, in our DFT code (1 atoms): 14 s on 16 vCPUs (AMD EPYC).", "RPBE single points of the bicrystal and the perfect crystal, in our DFT code (57 atoms): 1,788 s on 16 vCPUs (Intel Xeon).", "RPBE single point of the cleaved cell, in our DFT code (112 atoms): 708 s on 32 vCPUs (AMD EPYC 9755).", "r²SCAN single points of the bicrystal and the perfect crystal, in our DFT code, in which at least one calculation stopped for want of memory: 2,551 s on 32 vCPUs (Intel Xeon).", "r²SCAN single points of the bicrystal and the perfect crystal, in our DFT code (226 atoms): 185 s on one H100.", "search for the perfect crystal's weakest flat cut, on the learned potential PET-MAD (63 atoms): 36 s on 8 vCPUs (AMD EPYC).", "r²SCAN relaxation and single point of the cleaved cell, in our DFT code (63 atoms): 5,041 s on 16 vCPUs (Intel Xeon)."]}